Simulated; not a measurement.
{"series": "Guests in place of Rh at 0.2 and 4.3 Å in RhAl(110)", "what_changes": "the guest", "about": "These values are gathered from the members' own records, and the series may have further members that aren't given here. A pair of members is compared in the methods that have both. The methods disagree on it if two put it in opposite orders, each by more than any stated margin, and it's otherwise too close to tell if one is within that margin. Signs are counted likewise. A percentage is null where the mean size is within the margin. Agreement between methods doesn't show that they're right.", "quantities": [{"quantity": "the formation energy at the inner site, in eV", "methods_and_checks": ["Plane-wave PAW DFT in VASP 6.6.1, with its usual datasets at 450 eV. rev-vdW-DF2 made the structures, from the proposals of the learned potential PET-MAD. RPBE, BEEF-vdW and r²SCAN+rVV10 are single points on those, with all lengths scaled to each one's own lattice. The face is an ideal one, in a small cell with no other defect, and energies are electronic unless they say otherwise. The outer site is that element's outermost, and the inner one the deepest that was calculated on the same sublattice, each with its depth under the face's outermost atoms. B, C, N, O, P, S, the halogens, Ga, As, In and Sb are counted from their hydrides less H2, H from H2, Mn from its free atom, and the rest from their solids. Our check against measurements, mostly quoted ones, had only lone atoms in pure metals, with no halogen and only two on a lattice site. It added the interstitials' zero-point energies. For the deepest H's energy against the enthalpy of solution in the bulk, in 14 cases (H), rev-vdW-DF2 was off by a mean 0.11 eV (24% of their mean size), and by 21% in the changes between them, which met our mark. The first figure is 42% in RPBE, 52% in BEEF-vdW and 23% in r²SCAN+rVV10. For the face's state against the deepest, beside the enthalpy of segregation, in 15 cases (C, S, Si and H), rev-vdW-DF2 was off by a mean 0.29 eV (23% of their mean size), and by 56% in the changes between them, which missed our mark. The first figure is 25% in RPBE, 25% in BEEF-vdW and 30% in r²SCAN+rVV10. Those on a lattice site were off by 0.70 eV (50%) and 0.75 eV (79%), against measurements that we had marked beforehand as weak."], "members": [{"member": "H", "note": "At 0.2 Å the guest lies 2.2 Å off the site, at the side of the vacancy, whose own cost these energies include. At 4.3 Å the guest lies 1.3 Å off the site, at the side of the vacancy, whose own cost these energies include.", "rev-vdW-DF2": 2.7, "RPBE": 2.77, "BEEF-vdW": 3.01, "r²SCAN+rVV10": 2.89}, {"member": "B", "rev-vdW-DF2": 3.4, "RPBE": 3.63, "BEEF-vdW": 3.7, "r²SCAN+rVV10": 3.83}, {"member": "C", "note": "At 0.2 Å the guest lies 1.4 Å off the site, beside or over the vacancy, rather than in it. At 4.3 Å the guest lies 1.1 Å off the site, beside or over the vacancy, rather than in it. The state at 2.3 Å isn't the lowest that was found. A structure with the guest over 2.4 Å from the site lies 1.27 eV lower, in rev-vdW-DF2 on the structures' mesh, and such structures weren't sought for themselves.", "rev-vdW-DF2": 6.51, "RPBE": 6.86, "BEEF-vdW": 6.67, "r²SCAN+rVV10": 7.19}, {"member": "N", "note": "At 0.2 Å the guest lies 1.3 Å off the site, beside or over the vacancy, rather than in it. At 4.3 Å the guest lies 1.3 Å off the site, beside or over the vacancy, rather than in it. The state at 0.2 Å isn't the lowest that was found. A structure with the guest over 2.4 Å from the site lies 0.30 eV lower, in rev-vdW-DF2 on the structures' mesh, and such structures weren't sought for themselves. The state at 2.3 Å isn't the lowest that was found. A structure with the guest over 2.4 Å from the site lies 0.90 eV lower, in rev-vdW-DF2 on the structures' mesh, and such structures weren't sought for themselves.", "rev-vdW-DF2": 3.93, "RPBE": 4.44, "BEEF-vdW": 4.22, "r²SCAN+rVV10": 4.42}, {"member": "O", "note": "At 0.2 Å the guest lies 1.2 Å off the site, beside or over the vacancy, rather than in it. At 4.3 Å the guest lies 1.1 Å off the site, beside or over the vacancy, rather than in it. The state at 0.2 Å isn't the lowest that was found. A structure with the guest over 2.4 Å from the site lies 0.89 eV lower, in rev-vdW-DF2 on the structures' mesh, and such structures weren't sought for themselves. The state at 2.3 Å isn't the lowest that was found. A structure with the guest over 2.4 Å from the site lies 1.17 eV lower, in rev-vdW-DF2 on the structures' mesh, and such structures weren't sought for themselves. The state at 4.3 Å may be a magnet, as its test with spin gave no usable energy.", "rev-vdW-DF2": 2.69, "RPBE": 3.23, "BEEF-vdW": 3.01, "r²SCAN+rVV10": 3.05}, {"member": "F", "note": "At 0.2 Å the guest lies 2.0 Å off the site, beside or over the vacancy, rather than in it. The state at 2.3 Å isn't the lowest that was found. A structure with the guest over 2.4 Å from the site lies 1.37 eV lower, in rev-vdW-DF2 on the structures' mesh, and such structures weren't sought for themselves.", "rev-vdW-DF2": 3.03, "RPBE": 3.44, "BEEF-vdW": 3.23, "r²SCAN+rVV10": 3.36}, {"member": "Mg", "note": "At 0.2 Å the guest lies 1.0 Å off the site, beside or over the vacancy, rather than in it.", "rev-vdW-DF2": 2.7, "RPBE": 2.67, "BEEF-vdW": 2.73, "r²SCAN+rVV10": 2.9}, {"member": "Al", "note": "The state at 4.3 Å may be a magnet, as its test with spin gave no usable energy.", "rev-vdW-DF2": 2.64, "RPBE": 2.57, "BEEF-vdW": 2.65, "r²SCAN+rVV10": 2.76}, {"member": "Si", "note": "The state at 2.3 Å isn't the lowest that was found. A structure with one of the film's atoms moved by over 1.5 Å lies 0.20 eV lower, in rev-vdW-DF2 on the structures' mesh, and such structures weren't sought for themselves.", "rev-vdW-DF2": 3.45, "RPBE": 3.37, "BEEF-vdW": 3.47, "r²SCAN+rVV10": 3.75}, {"member": "P", "note": "At 0.2 Å the guest lies 1.7 Å off the site, beside or over the vacancy, rather than in it. The state at 2.3 Å isn't the lowest that was found. A structure with one of the film's atoms moved by over 1.5 Å lies 0.08 eV lower, in rev-vdW-DF2 on the structures' mesh, and such structures weren't sought for themselves.", "rev-vdW-DF2": 3.15, "RPBE": 3.57, "BEEF-vdW": 3.36, "r²SCAN+rVV10": 3.73}, {"member": "S", "note": "At 0.2 Å the guest lies 1.8 Å off the site, beside or over the vacancy, rather than in it. The state at 0.2 Å isn't the lowest that was found. A structure with the guest over 2.4 Å from the site lies 0.14 eV lower, in rev-vdW-DF2 on the structures' mesh, and such structures weren't sought for themselves.", "rev-vdW-DF2": 3.54, "RPBE": 4.12, "BEEF-vdW": 3.87, "r²SCAN+rVV10": 4.18}, {"member": "Cl", "note": "The state at 2.3 Å isn't the lowest that was found. A structure with the guest over 2.4 Å from the site lies 3.35 eV lower, in rev-vdW-DF2 on the structures' mesh, and such structures weren't sought for themselves.", "rev-vdW-DF2": 5.25, "RPBE": 5.85, "BEEF-vdW": 5.59, "r²SCAN+rVV10": 5.97}, {"member": "Sc", "rev-vdW-DF2": 2.27, "RPBE": 2.31, "BEEF-vdW": 2.3, "r²SCAN+rVV10": 2.53}, {"member": "Ti", "rev-vdW-DF2": 2.37, "RPBE": 2.32, "BEEF-vdW": 2.37, "r²SCAN+rVV10": 2.54}, {"member": "Ni", "rev-vdW-DF2": 1.08, "RPBE": 1.08, "BEEF-vdW": 1.1, "r²SCAN+rVV10": 1.24}, {"member": "Cu", "rev-vdW-DF2": 1.98, "RPBE": 1.95, "BEEF-vdW": 2.02, "r²SCAN+rVV10": 2.14}, {"member": "Zn", "rev-vdW-DF2": 2.58, "RPBE": 2.55, "BEEF-vdW": 2.62, "r²SCAN+rVV10": 2.71}, {"member": "Ga", "rev-vdW-DF2": 1.52, "RPBE": 1.81, "BEEF-vdW": 1.7, "r²SCAN+rVV10": 1.63}, {"member": "Ge", "note": "The state at 2.3 Å isn't the lowest that was found. A structure with one of the film's atoms moved by over 1.5 Å lies 0.77 eV lower, in rev-vdW-DF2 on the structures' mesh, and such structures weren't sought for themselves.", "rev-vdW-DF2": 3.64, "RPBE": 3.59, "BEEF-vdW": 3.69, "r²SCAN+rVV10": 3.98}, {"member": "As", "note": "At 0.2 Å the guest lies 1.7 Å off the site, beside or over the vacancy, rather than in it. The state at 2.3 Å isn't the lowest that was found. A structure with one of the film's atoms moved by over 1.5 Å lies 0.04 eV lower, in rev-vdW-DF2 on the structures' mesh, and such structures weren't sought for themselves.", "rev-vdW-DF2": 3.01, "RPBE": 3.43, "BEEF-vdW": 3.18, "r²SCAN+rVV10": 3.63}, {"member": "Br", "note": "The state at 2.3 Å isn't the lowest that was found. A structure with the guest over 2.4 Å from the site lies 4.13 eV lower, in rev-vdW-DF2 on the structures' mesh, and such structures weren't sought for themselves.", "rev-vdW-DF2": 5.81, "RPBE": 6.4, "BEEF-vdW": 6.16, "r²SCAN+rVV10": 6.66}, {"member": "Nb", "rev-vdW-DF2": 3.23, "RPBE": 3.1, "BEEF-vdW": 3.11, "r²SCAN+rVV10": 3.48}, {"member": "Mo", "rev-vdW-DF2": 2.68, "RPBE": 2.58, "BEEF-vdW": 2.55, "r²SCAN+rVV10": 2.86}, {"member": "Pd"}, {"member": "Ag", "rev-vdW-DF2": 2.46, "RPBE": 2.52, "BEEF-vdW": 2.65, "r²SCAN+rVV10": 2.73}, {"member": "In", "note": "At 0.2 Å the guest lies 1.0 Å off the site, beside or over the vacancy, rather than in it. The state at 2.3 Å isn't the lowest that was found. A structure with one of the film's atoms moved by over 1.5 Å lies 1.09 eV lower, in rev-vdW-DF2 on the structures' mesh, and such structures weren't sought for themselves.", "rev-vdW-DF2": 1.84, "RPBE": 2.24, "BEEF-vdW": 2.02, "r²SCAN+rVV10": 2.05}, {"member": "Sn", "note": "At 0.2 Å the guest lies 1.0 Å off the site, beside or over the vacancy, rather than in it. The state at 2.3 Å isn't the lowest that was found. A structure with one of the film's atoms moved by over 1.5 Å lies 1.71 eV lower, in rev-vdW-DF2 on the structures' mesh, and such structures weren't sought for themselves.", "rev-vdW-DF2": 4.43, "RPBE": 4.42, "BEEF-vdW": 4.49, "r²SCAN+rVV10": 4.74}, {"member": "Sb", "note": "At 0.2 Å the guest lies 1.6 Å off the site, beside or over the vacancy, rather than in it. The state at 2.3 Å isn't the lowest that was found. A structure with one of the film's atoms moved by over 1.5 Å lies 2.09 eV lower, in rev-vdW-DF2 on the structures' mesh, and such structures weren't sought for themselves.", "rev-vdW-DF2": 3.54, "RPBE": 3.89, "BEEF-vdW": 3.64, "r²SCAN+rVV10": 4.04}, {"member": "I", "note": "At 0.2 Å the guest lies 2.4 Å off the site, beside or over the vacancy, rather than in it. The state at 2.3 Å isn't the lowest that was found. A structure with one of the film's atoms moved by over 1.5 Å lies 3.22 eV lower, in rev-vdW-DF2 on the structures' mesh, and such structures weren't sought for themselves.", "rev-vdW-DF2": 6.77, "RPBE": 7.31, "BEEF-vdW": 7.05, "r²SCAN+rVV10": 7.69}, {"member": "Ta", "rev-vdW-DF2": 3.56, "RPBE": 3.43, "BEEF-vdW": 3.47, "r²SCAN+rVV10": 3.82}, {"member": "W", "rev-vdW-DF2": 3.47, "RPBE": 3.39, "BEEF-vdW": 3.38, "r²SCAN+rVV10": 3.72}, {"member": "Ir", "note": "The state at 4.3 Å may be a magnet, as its test with spin gave no usable energy."}, {"member": "Pt"}]}, {"quantity": "the energy at the outer site over that at the inner, in eV", "methods_and_checks": ["Plane-wave PAW DFT in VASP 6.6.1, with its usual datasets at 450 eV. rev-vdW-DF2 made the structures, from the proposals of the learned potential PET-MAD. RPBE, BEEF-vdW and r²SCAN+rVV10 are single points on those, with all lengths scaled to each one's own lattice. The face is an ideal one, in a small cell with no other defect, and energies are electronic unless they say otherwise. The outer site is that element's outermost, and the inner one the deepest that was calculated on the same sublattice, each with its depth under the face's outermost atoms. B, C, N, O, P, S, the halogens, Ga, As, In and Sb are counted from their hydrides less H2, H from H2, Mn from its free atom, and the rest from their solids. Our check against measurements, mostly quoted ones, had only lone atoms in pure metals, with no halogen and only two on a lattice site. It added the interstitials' zero-point energies. For the deepest H's energy against the enthalpy of solution in the bulk, in 14 cases (H), rev-vdW-DF2 was off by a mean 0.11 eV (24% of their mean size), and by 21% in the changes between them, which met our mark. The first figure is 42% in RPBE, 52% in BEEF-vdW and 23% in r²SCAN+rVV10. For the face's state against the deepest, beside the enthalpy of segregation, in 15 cases (C, S, Si and H), rev-vdW-DF2 was off by a mean 0.29 eV (23% of their mean size), and by 56% in the changes between them, which missed our mark. The first figure is 25% in RPBE, 25% in BEEF-vdW and 30% in r²SCAN+rVV10. Those on a lattice site were off by 0.70 eV (50%) and 0.75 eV (79%), against measurements that we had marked beforehand as weak."], "members": [{"member": "H", "note": "At 0.2 Å the guest lies 2.2 Å off the site, at the side of the vacancy, whose own cost these energies include. At 4.3 Å the guest lies 1.3 Å off the site, at the side of the vacancy, whose own cost these energies include.", "rev-vdW-DF2": -1.49, "RPBE": -1.34, "BEEF-vdW": -1.47, "r²SCAN+rVV10": -1.61}, {"member": "B", "rev-vdW-DF2": -1.28, "RPBE": -1.15, "BEEF-vdW": -1.19, "r²SCAN+rVV10": -1.48}, {"member": "C", "note": "At 0.2 Å the guest lies 1.4 Å off the site, beside or over the vacancy, rather than in it. At 4.3 Å the guest lies 1.1 Å off the site, beside or over the vacancy, rather than in it. The state at 2.3 Å isn't the lowest that was found. A structure with the guest over 2.4 Å from the site lies 1.27 eV lower, in rev-vdW-DF2 on the structures' mesh, and such structures weren't sought for themselves.", "rev-vdW-DF2": -1.4, "RPBE": -1.34, "BEEF-vdW": -1.34, "r²SCAN+rVV10": -1.6}, {"member": "N", "note": "At 0.2 Å the guest lies 1.3 Å off the site, beside or over the vacancy, rather than in it. At 4.3 Å the guest lies 1.3 Å off the site, beside or over the vacancy, rather than in it. The state at 0.2 Å isn't the lowest that was found. A structure with the guest over 2.4 Å from the site lies 0.30 eV lower, in rev-vdW-DF2 on the structures' mesh, and such structures weren't sought for themselves. The state at 2.3 Å isn't the lowest that was found. A structure with the guest over 2.4 Å from the site lies 0.90 eV lower, in rev-vdW-DF2 on the structures' mesh, and such structures weren't sought for themselves.", "rev-vdW-DF2": -1.06, "RPBE": -1.04, "BEEF-vdW": -1.08, "r²SCAN+rVV10": -1.19}, {"member": "O", "note": "At 0.2 Å the guest lies 1.2 Å off the site, beside or over the vacancy, rather than in it. At 4.3 Å the guest lies 1.1 Å off the site, beside or over the vacancy, rather than in it. The state at 0.2 Å isn't the lowest that was found. A structure with the guest over 2.4 Å from the site lies 0.89 eV lower, in rev-vdW-DF2 on the structures' mesh, and such structures weren't sought for themselves. The state at 2.3 Å isn't the lowest that was found. A structure with the guest over 2.4 Å from the site lies 1.17 eV lower, in rev-vdW-DF2 on the structures' mesh, and such structures weren't sought for themselves. The state at 4.3 Å may be a magnet, as its test with spin gave no usable energy.", "rev-vdW-DF2": -1.16, "RPBE": -1.13, "BEEF-vdW": -1.2, "r²SCAN+rVV10": -1.3}, {"member": "F", "note": "At 0.2 Å the guest lies 2.0 Å off the site, beside or over the vacancy, rather than in it. The state at 2.3 Å isn't the lowest that was found. A structure with the guest over 2.4 Å from the site lies 1.37 eV lower, in rev-vdW-DF2 on the structures' mesh, and such structures weren't sought for themselves.", "rev-vdW-DF2": -2.67, "RPBE": -2.69, "BEEF-vdW": -2.72, "r²SCAN+rVV10": -2.89}, {"member": "Mg", "note": "At 0.2 Å the guest lies 1.0 Å off the site, beside or over the vacancy, rather than in it.", "rev-vdW-DF2": -1.87, "RPBE": -1.65, "BEEF-vdW": -1.68, "r²SCAN+rVV10": -1.93}, {"member": "Al", "note": "The state at 4.3 Å may be a magnet, as its test with spin gave no usable energy.", "rev-vdW-DF2": -1.65, "RPBE": -1.47, "BEEF-vdW": -1.47, "r²SCAN+rVV10": -1.71}, {"member": "Si", "note": "The state at 2.3 Å isn't the lowest that was found. A structure with one of the film's atoms moved by over 1.5 Å lies 0.20 eV lower, in rev-vdW-DF2 on the structures' mesh, and such structures weren't sought for themselves.", "rev-vdW-DF2": -1.89, "RPBE": -1.72, "BEEF-vdW": -1.73, "r²SCAN+rVV10": -2.09}, {"member": "P", "note": "At 0.2 Å the guest lies 1.7 Å off the site, beside or over the vacancy, rather than in it. The state at 2.3 Å isn't the lowest that was found. A structure with one of the film's atoms moved by over 1.5 Å lies 0.08 eV lower, in rev-vdW-DF2 on the structures' mesh, and such structures weren't sought for themselves.", "rev-vdW-DF2": -1.96, "RPBE": -1.88, "BEEF-vdW": -1.86, "r²SCAN+rVV10": -2.26}, {"member": "S", "note": "At 0.2 Å the guest lies 1.8 Å off the site, beside or over the vacancy, rather than in it. The state at 0.2 Å isn't the lowest that was found. A structure with the guest over 2.4 Å from the site lies 0.14 eV lower, in rev-vdW-DF2 on the structures' mesh, and such structures weren't sought for themselves.", "rev-vdW-DF2": -3.35, "RPBE": -3.37, "BEEF-vdW": -3.36, "r²SCAN+rVV10": -3.83}, {"member": "Sc", "rev-vdW-DF2": -1.5, "RPBE": -1.42, "BEEF-vdW": -1.36, "r²SCAN+rVV10": -1.76}, {"member": "Ti", "rev-vdW-DF2": -0.7, "RPBE": -0.61, "BEEF-vdW": -0.57, "r²SCAN+rVV10": -0.84}, {"member": "Ni", "rev-vdW-DF2": -0.34}, {"member": "Cu", "rev-vdW-DF2": -0.9, "RPBE": -0.81, "BEEF-vdW": -0.84, "r²SCAN+rVV10": -0.95}, {"member": "Zn", "rev-vdW-DF2": -1.55, "RPBE": -1.46, "BEEF-vdW": -1.5, "r²SCAN+rVV10": -1.57}, {"member": "Ga", "rev-vdW-DF2": -2.06, "RPBE": -1.95, "BEEF-vdW": -1.99, "r²SCAN+rVV10": -2.12}, {"member": "Ge", "note": "The state at 2.3 Å isn't the lowest that was found. A structure with one of the film's atoms moved by over 1.5 Å lies 0.77 eV lower, in rev-vdW-DF2 on the structures' mesh, and such structures weren't sought for themselves.", "rev-vdW-DF2": -2.24, "RPBE": -2.09, "BEEF-vdW": -2.14, "r²SCAN+rVV10": -2.42}, {"member": "As", "note": "At 0.2 Å the guest lies 1.7 Å off the site, beside or over the vacancy, rather than in it. The state at 2.3 Å isn't the lowest that was found. A structure with one of the film's atoms moved by over 1.5 Å lies 0.04 eV lower, in rev-vdW-DF2 on the structures' mesh, and such structures weren't sought for themselves.", "rev-vdW-DF2": -2.51, "RPBE": -2.42, "BEEF-vdW": -2.42, "r²SCAN+rVV10": -2.84}, {"member": "Nb", "rev-vdW-DF2": -0.75, "RPBE": -0.65, "r²SCAN+rVV10": -0.98}, {"member": "Mo", "rev-vdW-DF2": 0.13, "RPBE": 0.17, "r²SCAN+rVV10": 0.06}, {"member": "Pd", "RPBE": -0.63, "BEEF-vdW": -0.64, "r²SCAN+rVV10": -0.72}, {"member": "Ag", "rev-vdW-DF2": -1.46, "RPBE": -1.43, "BEEF-vdW": -1.45, "r²SCAN+rVV10": -1.56}, {"member": "In", "note": "At 0.2 Å the guest lies 1.0 Å off the site, beside or over the vacancy, rather than in it. The state at 2.3 Å isn't the lowest that was found. A structure with one of the film's atoms moved by over 1.5 Å lies 1.09 eV lower, in rev-vdW-DF2 on the structures' mesh, and such structures weren't sought for themselves.", "rev-vdW-DF2": -3.01, "RPBE": -2.93, "BEEF-vdW": -2.96, "r²SCAN+rVV10": -3.13}, {"member": "Sn", "note": "At 0.2 Å the guest lies 1.0 Å off the site, beside or over the vacancy, rather than in it. The state at 2.3 Å isn't the lowest that was found. A structure with one of the film's atoms moved by over 1.5 Å lies 1.71 eV lower, in rev-vdW-DF2 on the structures' mesh, and such structures weren't sought for themselves.", "rev-vdW-DF2": -3.28, "RPBE": -3.14, "BEEF-vdW": -3.18, "r²SCAN+rVV10": -3.45}, {"member": "Sb", "note": "At 0.2 Å the guest lies 1.6 Å off the site, beside or over the vacancy, rather than in it. The state at 2.3 Å isn't the lowest that was found. A structure with one of the film's atoms moved by over 1.5 Å lies 2.09 eV lower, in rev-vdW-DF2 on the structures' mesh, and such structures weren't sought for themselves.", "rev-vdW-DF2": -3.89, "RPBE": -3.74, "BEEF-vdW": -3.76, "r²SCAN+rVV10": -4.24}, {"member": "I", "note": "At 0.2 Å the guest lies 2.4 Å off the site, beside or over the vacancy, rather than in it. The state at 2.3 Å isn't the lowest that was found. A structure with one of the film's atoms moved by over 1.5 Å lies 3.22 eV lower, in rev-vdW-DF2 on the structures' mesh, and such structures weren't sought for themselves.", "rev-vdW-DF2": -7.11, "RPBE": -7.03, "BEEF-vdW": -7.05, "r²SCAN+rVV10": -7.94}, {"member": "Ta", "rev-vdW-DF2": -0.69, "RPBE": -0.57, "BEEF-vdW": -0.48, "r²SCAN+rVV10": -0.87}, {"member": "W", "rev-vdW-DF2": 0.08, "RPBE": 0.15, "r²SCAN+rVV10": 0.03}, {"member": "Ir", "note": "The state at 4.3 Å may be a magnet, as its test with spin gave no usable energy.", "rev-vdW-DF2": 0.0, "RPBE": -0.01, "BEEF-vdW": 0.0, "r²SCAN+rVV10": 0.0}, {"member": "Pt", "rev-vdW-DF2": -0.74, "RPBE": -0.72, "BEEF-vdW": -0.73, "r²SCAN+rVV10": -0.82}]}]}